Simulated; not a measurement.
{"formula": "Ca3Zn2In4", "space_group": "C2/m", "property": "plasma frequency and Fermi velocity", "method": {"name": "r²SCAN", "program": "The DFT code and BoltzTraP2 26.3.1", "known_error": "In our tests on 28 metals, its plasma frequencies missed the measured ones by 13% in the median and were mostly too high, most of all in the magnets Fe and FeSn, at 1.7 and 2.6 times the measured."}, "notes": ["BoltzTraP2 interpolated the bands from 746 irreducible k-points. The sums over the Fermi surface are at 300 K, without spin–orbit coupling. The plasma frequency is Drude's, unscreened. All electrons are taken to have one mean free path λ, which isn't calculated. Correlations that make electrons heavier are left out."], "values": {"plasma_frequency_eV": 3.37, "rms_fermi_velocity_1e5_m_per_s": 6.11, "resistivity_times_mean_free_path_1e-16_ohm_m2": 29.4, "lowest_plasma_frequency_eV": 2.82, "highest_plasma_frequency_eV": 4.13, "resistivity_times_mean_free_path_along_best_axis_1e-16_ohm_m2": 19.5, "resistivity_times_mean_free_path_along_worst_axis_1e-16_ohm_m2": 42.4}, "structure": {"cell": {"a": 11.131, "b": 4.744, "c": 9.242, "beta": 112.71}, "sites": [["Ca", "2a", 0, 0, 0], ["Ca", "4i", 0.3254, 0, 0.3517], ["Zn", "4i", 0.3994, 0, 0.7284], ["In", "4i", 0.0297, 0, 0.3593], ["In", "4i", 0.2578, 0, 0.9124]], "relaxed_in": "r²SCAN", "starting_structure": "a calculated one from the Alexandria database"}, "ground_state": {"method": "r²SCAN", "program": "dft", "energy_above_hull_meV_per_atom": 16, "magnetic_order": "none"}, "notes_on_the_results": {"notes": ["The plasma frequency is 4.13 eV at 5° from the normal to the bc plane, 3.01 at 5° from c and 2.82 along b, with a root mean square of 3.37. On their own k-mesh, these sums have 0.29 states per eV and atom at the Fermi level.", "The resistivity times λ is 19.5 × 10⁻¹⁶ Ω m² at 8° from the normal to the bc plane, 36.9 at 8° from c and 42.4 along b, with a harmonic mean of 29.4."]}, "run_times": {"this_property": ["r²SCAN single point with band energies, 5 runs (9 atoms, 240 k-points): from 11 s (bands at 104 k-points) to 25 s (bands at 320 k-points) on 16 vCPUs (AMD EPYC), summing to 1.7 min.", "BoltzTraP2, band interpolation and Boltzmann transport, 3 runs (9 atoms, 5 bands): from 4 s (104 irreducible k-points) to 7 s (746 irreducible k-points) on 4 vCPUs (AMD EPYC), summing to 17 s.", "Together these used 28 vCPU-minutes."]}}